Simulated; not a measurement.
{"formula": "Ba2PaIrO6", "space_group": "Fm-3m", "property": "effective masses", "method": {"name": "r²SCAN without spin–orbit coupling or phonons, as the bare bands' conductivity masses, averaged over each edge's carriers at 300 K", "program": "The DFT code and BoltzTraP2 26.3.1"}, "notes": ["The distance to the next band is the least at one k-point, among the states within 0.1 eV of the edge.", "A density-of-states mass gives the effective density of states at 300 K, and can lie under the conductivity mass where a band isn't parabolic.", "Values are capped at 50 mₑ. A heavier mass is only rough, and the interpolation's noise can make it far too light.", "In reality an actinide's 5f bands are much changed by spin–orbit coupling and by correlation, which are left out, so the figures for any edge that is made of them are only a rough guide.", "The remaining notes are on the crystal's structure and ground state.", "Few compounds of Pa have been made, so a missing competing phase is likelier than usual.", "Where empty 5f levels set the gap, that in r²SCAN can be far narrower than a hybrid functional's, and we haven't tested it against measurement.", "With spin–orbit coupling a gap in r²SCAN is usually too narrow, so it needn't be nearer the real one than the gap without."], "caution": "Some of these results are doubtful; see the notes after them.", "values": {"electron_mass_mₑ": "over 50", "electron_density_of_states_mass_mₑ": 41, "effective_density_of_conduction_states_at_300_K_per_cm3": 6.6e+21, "conduction_bottom_at": "X", "distance_to_the_next_conduction_band_eV": 0.5, "hole_mass_mₑ": 1.3, "hole_density_of_states_mass_mₑ": 8.3, "effective_density_of_valence_states_at_300_K_per_cm3": 6.1e+20, "valence_top_at": "X", "distance_to_the_next_valence_band_eV": 0.0}, "structure": {"cell": {"a": 8.43}, "sites": [["Ba", "8c", 0.25, 0.25, 0.25], ["Pa", "4a", 0, 0, 0], ["Ir", "4b", 0.5, 0.5, 0.5], ["O", "24e", 0.2564, 0, 0]], "relaxed_in": "r²SCAN", "starting_structure": "a calculated one from the Alexandria database"}, "ground_state": {"method": "r²SCAN", "program": "dft", "energy_above_hull_meV_per_atom": 12, "magnetic_order": "none"}, "notes_on_the_results": {"notes": ["Electrons, whose edge lies at X: 140 mₑ in all directions. Their density-of-states mass, with all bands and valleys, is 41.2 mₑ. At the edge's own wavevector, the next band lies 0.68 eV higher. Among the states within 0.1 eV of the edge, that vertical distance falls to about 0.50 eV.", "Two bands meet at the valence top, to within 5 meV.", "The gap of these bands, 1.70 eV, is well under HSE06's with spin–orbit coupling, 2.88, so their edges may be other states than the real ones, or have other shapes."], "on_the_method": {"known_error": "We have no test on bands as narrow as its electrons', whose masses depend strongly on the functional, and whose real carriers often hop as small polarons."}}, "run_times": {"this_property": ["r²SCAN single point with band energies, 4 runs (10 atoms, 4×4×4 k-mesh): from 7 s (bands at 1 k-point) to 16 s (bands at 88 k-points) on 4 vCPUs (Intel Xeon), summing to 48 s.", "r²SCAN single point with band energies, 3 runs (10 atoms, 4×4×4 k-mesh): from 4 s (bands at 196 k-points) to 12 s (bands at 320 k-points) on 16 vCPUs, summing to 25 s.", "BoltzTraP2, band interpolation and Boltzmann transport (10 atoms, 3 bands, 389 irreducible k-points): 10 s on 4 vCPUs (AMD EPYC).", "Together these used 11 vCPU-minutes."]}}